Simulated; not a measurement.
{"step": "SiClCH3* → CH3* + SiCl*", "face": "HfSi(210)", "about": "Part of a network of reactions for the thermal atomic layer deposition of HfSi on itself. The slab was cut from the crystal at rev-vdW-DF2's lattice (a = 6.878, b = 3.778, c = 5.234 Å), and is 6.0 Å thick, with its lowest 42% of atoms held and Si outermost. In rev-vdW-DF2 it had the lowest surface energy of 39 endings of 9 low-index faces that aren't polar, each in its smallest cell, at chemical potentials midway between those of the film's equilibria with its two neighbouring solids. In rev-vdW-DF2's tests of this slab with Cl, CO and an adatom, a finer k-mesh than the energies' moved an energy of adsorption by up to 0.004 eV (0.2%), a wider cell (where the site was the same) by 0.009 eV (0.5%), and more held layers by 0.07 eV (4.1%), where the percentages are of those energies' mean size.", "method": "Plane-wave PAW DFT in our DFT code. rev-vdW-DF2 made the structures and vibrations, from starts that learned potentials proposed, and r²SCAN+rVV10, optB88-vdW and RPBE are single points on those structures. optB88-vdW is close kin to rev-vdW-DF2, so their agreement shows little, and RPBE has no dispersion, so it binds large fragments too weakly. A star marks what is adsorbed. Each fragment is alone in its cell on a clean face, where a film that grows is crowded and rough. Energies are electronic, with no zero-point energy unless they say so. The slab is Hf24Si24, with its lowest 20 atoms held, in a cell of 1.07 nm² by 22.5 Å, with a dipole correction. Its k-mesh is 2×2 shifted for structures and 3×3 for energies, which are extrapolated from a Gaussian smearing of 0.2 eV. Each energy had a search for lower electronic states. rev-vdW-DF2's also tested for a magnet, and the other methods have spin only where it found one. Wavenumbers are with the slab held still, so by the reduced mass the stretch of a bond to one of its atoms is too low, by up to about half where that atom is much the lighter. Reactants and products are each at their lowest found, and apart, from runs that aren't among those timed here. Atoms count as bonded within 1.22 times the sum of their covalent radii plus 0.1 Å, and hollows of different stacking aren't told apart.", "search": "The learned potential PET-MAD began 18 scans and 40 guesses with the bonds half made, and refined the lowest, which it also tried at 24 other places. Another learned potential climbed from 32 copies of the lowest tops. DFT tried 3 of the lowest paths, and a lower one may exist. Moves between sites and conformers are taken to be faster than the step. One calculator jumped between all these structures, which is the likely cause of any warning on its trajectory's energy.", "known_errors": ["Against 15 barriers of small molecules on Ru, Rh, Ir and NiAl, derived from measurements (three are those of functionals that match molecular beams, one of them RPBE), the mean absolute error was 0.41 eV (46% of the mean size) in rev-vdW-DF2, 0.50 (55%) in r²SCAN+rVV10, 0.35 (39%) in optB88-vdW and 0.16 (18%) in RPBE. On average rev-vdW-DF2 put the 7 from the gas 0.56 eV (77%) too low, the 5 splittings on the surface 0.29 eV (31%) too low and the 3 recombinations 0.28 eV (22%) too high. In rev-vdW-DF2, 29 differences between them of over 0.2 eV (0.87 on average) were 58% off, and 86% had the right sign. So rev-vdW-DF2 missed our pass mark (0.2 eV and 25%, with differences under 50% off and 85% right in sign). RPBE met it. Trends between faces are barely tested. No measured case had a halogen, a precursor or a large ligand, or was on Mo or a silicide.", "A random 162 steps were searched again on PET-MAD alone, about three times as hard and from another seed. In rev-vdW-DF2 its top was over 0.1 eV lower (about 14% of a typical barrier) in 24, and that much higher in 11. Only 10 of the lower ones were converged saddles that lead to the products, and those were at most 0.5 eV lower.", "As a test of the program alone, VASP made r²SCAN+rVV10 single points on the same structures for 1099 steps of smaller fragments without spin. Its barriers differed from our DFT code's by a mean 0.004 eV (0.6% of their mean size), and by at most 0.03."], "outcome": "The top is a saddle that was converged on DFT's forces, with a negative curvature along its mode. DFT relaxations from its two sides gave the structures before and after it. Those could stop at 0.05 eV/Å, so either may be a shelf and no true minimum.", "top_above_the_reactants_eV": {"rev-vdW-DF2": 1.22, "r²SCAN+rVV10": 1.41, "optB88-vdW": 1.21, "RPBE": 1.41, "range": "0.20 eV, 15% of their mean size (0.20 eV without RPBE)"}, "reaction_energy_eV": {"rev-vdW-DF2": 0.76, "r²SCAN+rVV10": 0.89, "optB88-vdW": 0.81, "RPBE": 1.06, "range": "0.30 eV, 34% of their mean size (0.13 eV without RPBE)", "signs": "agree"}, "rates": {"about": "By transition-state theory, at kT/h over the highest in free energy of the top and the two sides, with no tunnelling, diffusion or count of equivalent paths. Where two fragments meet, a constant is per site, and is to be multiplied by both coverages. The adsorbate's atoms vibrate harmonically on a rigid slab, with imaginary modes and those under 50 cm⁻¹ raised to that, which understates the entropy of what is loosely bound.", "°C": [200, 300, 400], "forward": {"rev-vdW-DF2_zero_point_change_to_the_top_eV": -0.09, "rev-vdW-DF2_prefactor_over_the_top_at_300_°C_per_s": "1.4e+13", "log10_rate_constant_per_s": {"rev-vdW-DF2": [1.1, 3.2, 4.8], "r²SCAN+rVV10": [-1.0, 1.6, 3.4], "optB88-vdW": [1.2, 3.3, 4.9], "RPBE": [-0.9, 1.6, 3.4], "range": [2.2, 1.7, 1.5], "range_without_RPBE": [2.2, 1.7, 1.5]}}, "backward": {"rev-vdW-DF2_zero_point_change_to_the_top_eV": -0.05, "rev-vdW-DF2_prefactor_over_the_top_at_300_°C_per_s": "5.7e+13", "log10_rate_constant_per_s": {"rev-vdW-DF2": [9.4, 10.2, 10.8], "r²SCAN+rVV10": [8.7, 9.6, 10.3], "optB88-vdW": [10.0, 10.7, 11.3], "RPBE": [10.5, 11.1, 11.6], "range": [1.8, 1.5, 1.3], "range_without_RPBE": [1.3, 1.1, 1.0]}}}, "in_rev-vdW-DF2": {"apart": {"SiClCH3*": "Si to 2 Hf and 1 Si; Cl to 1 Hf", "CH3*": "C to 2 Hf and 1 Si; H to 1 Hf (×2)", "SiCl*": "Si to 2 Hf and 1 Si; Cl to 1 Hf"}, "along_the_path": {"before": {"eV_against_the_top_on_the_structures_mesh": -0.95, "parting_C1–Si5_Å": 1.9, "bonded": "Si to 3 Hf and 1 Si; Cl to 1 Hf"}, "top": {"eV_against_the_top_on_the_structures_mesh": 0.0, "parting_C1–Si5_Å": 3.1, "bonded": "C to 1 Hf; Si to 3 Hf and 1 Si; Cl to 1 Hf"}, "after": {"eV_against_the_top_on_the_structures_mesh": -0.1, "parting_C1–Si5_Å": 3.47, "bonded": "C to 1 Hf; Si to 3 Hf and 1 Si; Cl to 1 Hf"}}, "at_the_top": {"bonds_to_the_slab_Å": {"C1–Hf(s)": [2.26], "Si5–Hf(s)": [2.6, 3.08, 3.23], "Si5–Si(s)": [2.67], "Cl6–Hf(s)": [2.58]}, "own_bonds_Å": {"C1–H2": 1.12, "C1–H3": 1.1, "C1–H4": 1.1, "Si5–Cl6": 2.27}, "bader_charge_e": -0.95, "bader_charges_e": {"C1": -0.49, "H2": -0.02, "H3": -0.0, "H4": 0.0, "Si5": 0.26, "Cl6": -0.7}, "work_function_eV": {"clean": 4.4, "with_it": 4.62}, "d_band_centre_of_the_bonded_atoms_when_clean_eV": 1.4, "largest_move_of_a_slab_atom_Å": 0.32, "wavenumbers_cm-1": "88i 58 93 111 119 151 184 215 298 338 446 518 1096 1333 1377 2793 2979 3030", "structure_Å": "C1 0.00 0.00 2.14; H2 -0.72 0.86 2.07; H3 -0.51 -0.79 2.71; H4 0.87 0.35 2.71; Si5 2.07 -2.19 1.40; Cl6 1.84 -4.31 2.17; Hf(s) 0.09 -0.12 -0.12; Si(s) 0.71 -2.80 -0.82; Hf(s) 3.15 -1.53 -0.87; Hf(s) 2.47 -4.73 -0.30"}}, "run_times": ["a search for a fragment's poses with the learned potential PET-MAD (54 atoms): 358 s on 16 vCPUs (Intel Xeon).", "a search for a step's saddles with the learned potential PET-MAD (54 atoms): 679 s on 16 vCPUs (Intel Xeon).", "rev-vdW-DF2 search for a saddle and its ends in our DFT code, with the learned potential PET-MAD choosing the steps, 2 runs (54 atoms): 532 to 579 s each on 16 vCPUs (AMD EPYC, Intel Xeon).", "rev-vdW-DF2 relaxation of a slab in our DFT code (48 atoms): 69 s on 16 vCPUs (Intel Xeon).", "rev-vdW-DF2 single point on a slab in our DFT code, with a search for lower electronic states, 3 runs (48 to 54 atoms): 25 to 248 s each on 16 vCPUs (AMD EPYC, Intel Xeon).", "r²SCAN+rVV10 single point on a slab in our DFT code, with a search for lower electronic states, 2 runs (48 to 54 atoms): 90 to 123 s each on 16 vCPUs (AMD EPYC).", "optB88-vdW single point on a slab in our DFT code, with a search for lower electronic states, 2 runs (48 to 54 atoms): 50 to 52 s each on 16 vCPUs (AMD EPYC).", "RPBE single point on a slab in our DFT code, with a search for lower electronic states, 2 runs (48 to 54 atoms): 24 to 56 s each on 16 vCPUs (AMD EPYC).", "searches for saddles and their ends with a learned potential, and not DFT (54 atoms): 29 s on one shared H100.", "rev-vdW-DF2 force constants of an adsorbate by finite differences in our DFT code (54 atoms): 808 s on 16 vCPUs (Intel Xeon)."]}